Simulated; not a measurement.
{"step": "MoO2(NH)Cl2* → MoO2Cl2* + NH*", "face": "β-Mo₂N(001)", "about": "Part of a network of reactions for the thermal atomic layer deposition of Mo2N on itself. The slab was cut from the crystal at rev-vdW-DF2's lattice (a = 4.244, c = 7.987 Å), and is 10.3 Å thick, with its lowest 67% of atoms held and Mo and N outermost. In rev-vdW-DF2 it had the lowest surface energy of 12 endings with the film's own formula, of 8 low-index faces that aren't polar, each in its smallest cell. In rev-vdW-DF2's tests of this slab with Cl, CO and an adatom, a finer k-mesh than the energies' moved an energy of adsorption by up to 0.03 eV (1.3%), a wider cell (where the site was the same) by 0.01 eV (0.4%), and more held layers by 0.01 eV (0.6%), where the percentages are of those energies' mean size. In rev-vdW-DF2 3.5% of the bulk crystal's phonon modes are imaginary, down to 125i cm⁻¹, so it may distort, though this slab didn't. By that functional's static energies this ending would take up more N wherever the film is stable, so a lone fragment here binds to a face that would probably be partly covered. Vibrations are taken on a rigid slab, so by the reduced mass the stretch of a bond to one of its N, other than H's, can be a quarter or more too low. The film is taken to be this form of the crystal, though it may grow in another, or be amorphous.", "method": "Plane-wave PAW DFT in our DFT code. rev-vdW-DF2 made the structures and vibrations, from starts that learned potentials proposed, and r²SCAN+rVV10, optB88-vdW and RPBE are single points on those structures. optB88-vdW is close kin to rev-vdW-DF2, so their agreement shows little, and RPBE has no dispersion, so it binds large fragments too weakly. A star marks what is adsorbed. Each fragment is alone in its cell on a clean face, where a film that grows is crowded and rough. Energies are electronic, with no zero-point energy unless they say so. The slab is Mo72N36, with its lowest 72 atoms held, in a cell of 1.08 nm² by 27.5 Å, with a dipole correction. Its k-mesh is 2×2 shifted for structures and 3×3 shifted for energies, which are extrapolated from a Gaussian smearing of 0.2 eV. Each energy had a search for lower electronic states. rev-vdW-DF2's also tested for a magnet, and the other methods have spin only where it found one. Wavenumbers are with the slab held still, so by the reduced mass the stretch of a bond to one of its atoms is too low, by up to about half where that atom is much the lighter. Reactants and products are each at their lowest found, and apart, from runs that aren't among those timed here. For a metal complex that any cycle doses, a whole silane, H2, O2, O3 and N2O, that is only among the forms in which it lands from the gas. Atoms count as bonded within 1.22 times the sum of their covalent radii plus 0.1 Å, and hollows of different stacking aren't told apart.", "search": "The learned potential PET-MAD began 36 scans and 80 guesses with the bonds half made, and refined the lowest, which it also tried at 24 other places. Another learned potential climbed from 32 copies of the lowest tops. DFT tried 3 of the lowest paths, and a lower one may exist. Moves between sites and conformers are taken to be faster than the step. One calculator jumped between all these structures, which is the likely cause of any warning on its trajectory's energy.", "known_errors": ["Against 15 barriers of small molecules on Ru, Rh, Ir and NiAl, derived from measurements (three are those of functionals that match molecular beams, one of them RPBE), the mean absolute error was 0.41 eV (46% of the mean size) in rev-vdW-DF2, 0.50 (55%) in r²SCAN+rVV10, 0.35 (39%) in optB88-vdW and 0.16 (18%) in RPBE. On average rev-vdW-DF2 put the 7 from the gas 0.56 eV (77%) too low, the 5 splittings on the surface 0.29 eV (31%) too low and the 3 recombinations 0.28 eV (22%) too high. In rev-vdW-DF2, 29 differences between them of over 0.2 eV (0.87 on average) were 58% off, and 86% had the right sign. So rev-vdW-DF2 missed our pass mark (0.2 eV and 25%, with differences under 50% off and 85% right in sign). RPBE met it. Trends between faces are barely tested. No measured case had a halogen, a precursor or a large ligand, or was on Mo or a silicide.", "In all 26 whole reactions that were checked against tabulated enthalpies (of metal halides, carbonyls and RuO₄), all four methods put the way from the gaseous precursor to the film too far uphill, by a mean 1.6 to 1.9 eV a molecule (47% to 57% of the mean size). Their spread doesn't show this error, and how it's shared among the steps is unknown.", "A random 162 steps were searched again on PET-MAD alone, about three times as hard and from another seed. In rev-vdW-DF2 its top was over 0.1 eV lower (about 14% of a typical barrier) in 24, and that much higher in 11. Only 10 of the lower ones were converged saddles that lead to the products, and those were at most 0.5 eV lower.", "As a test of the program alone, VASP made r²SCAN+rVV10 single points on the same structures for 1099 steps of smaller fragments without spin. Its barriers differed from our DFT code's by a mean 0.004 eV (0.6% of their mean size), and by at most 0.03."], "outcome": "The top is a saddle that was converged on DFT's forces, with a negative curvature along its mode. DFT relaxations from its two sides gave the structures before and after it. Those could stop at 0.05 eV/Å, so either may be a shelf and no true minimum.", "top_above_the_reactants_eV": {"rev-vdW-DF2": 1.3, "r²SCAN+rVV10": 1.38, "optB88-vdW": 1.33, "RPBE": 1.64, "range": "0.34 eV, 24% of their mean size (0.08 eV without RPBE)"}, "reaction_energy_eV": {"rev-vdW-DF2": -1.49, "r²SCAN+rVV10": -1.46, "optB88-vdW": -1.42, "RPBE": -1.13, "range": "0.36 eV, 26% of their mean size (0.07 eV without RPBE)", "signs": "agree"}, "rates": {"about": "By transition-state theory, at kT/h over the highest in free energy of the top and the two sides, with no tunnelling, diffusion or count of equivalent paths. Where two fragments meet, a constant is per site, and is to be multiplied by both coverages. The adsorbate's atoms vibrate harmonically on a rigid slab, with imaginary modes and those under 50 cm⁻¹ raised to that, which understates the entropy of what is loosely bound.", "°C": [200, 300, 400], "forward": {"rev-vdW-DF2_zero_point_change_to_the_top_eV": -0.02, "rev-vdW-DF2_prefactor_over_the_top_at_300_°C_per_s": "5.0e+12", "log10_rate_constant_per_s": {"rev-vdW-DF2": [-1.0, 1.4, 3.1], "r²SCAN+rVV10": [-1.8, 0.8, 2.6], "optB88-vdW": [-1.3, 1.2, 2.9], "RPBE": [-4.6, -1.5, 0.6], "range": [3.6, 2.9, 2.5], "range_without_RPBE": [0.8, 0.6, 0.5]}}, "backward": {"rev-vdW-DF2_zero_point_change_to_the_top_eV": -0.03, "rev-vdW-DF2_prefactor_over_the_top_at_300_°C_per_s": "3.8e+13", "log10_rate_constant_per_s": {"rev-vdW-DF2": [-15.9, -10.7, -7.1], "r²SCAN+rVV10": [-16.3, -11.1, -7.4], "optB88-vdW": [-15.4, -10.3, -6.7], "RPBE": [-15.7, -10.5, -6.9], "range": [0.9, 0.8, 0.7], "range_without_RPBE": [0.9, 0.8, 0.7]}}}, "in_rev-vdW-DF2": {"apart": {"MoO2(NH)Cl2*": "Mo to 4 Mo; Cl to 1 Mo; N to 1 Mo; O to 1 Mo (×2)", "MoO2Cl2*": "Mo to 4 Mo; Cl to 1 Mo (×2); O to 1 Mo (×2)", "NH*": "N to 4 Mo"}, "along_the_path": {"before": {"eV_against_the_top_on_the_structures_mesh": -0.51, "parting_Mo1–N4_Å": 2.04, "bonded": "Mo to 3 Mo and 1 N; Cl to 1 Mo (×2); N to 2 Mo; O to 2 Mo"}, "top": {"eV_against_the_top_on_the_structures_mesh": 0.0, "parting_Mo1–N4_Å": 2.46, "bonded": "Mo to 3 Mo and 1 N; Cl to 1 Mo (×2); N to 3 Mo; O to 2 Mo"}, "after": {"eV_against_the_top_on_the_structures_mesh": -0.51, "parting_Mo1–N4_Å": 3.15, "bonded": "Mo to 4 Mo and 1 N; Cl to 1 Mo (×2); N to 4 Mo; O to 2 Mo"}}, "at_the_top": {"bonds_to_the_slab_Å": {"Mo1–N(s)": [2.22], "Mo1–Mo(s)": [2.69, 3.1, 3.15], "Cl2–Mo(s)": [2.57], "Cl3–Mo(s)": [2.56], "N4–Mo(s)": [2.08, 2.1, 2.62], "O7–Mo(s)": [2.04, 2.2]}, "own_bonds_Å": {"Mo1–Cl2": 2.5, "Mo1–Cl3": 2.52, "Mo1–N4": 2.46, "N4–H5": 1.03, "Mo1–O6": 1.69, "Mo1–O7": 2.0}, "bader_charge_e": -1.96, "bader_charges_e": {"Mo1": 1.9, "Cl2": -0.56, "Cl3": -0.59, "N4": -1.28, "H5": 0.39, "O6": -0.77, "O7": -1.05}, "work_function_eV": {"clean": 4.15, "with_it": 4.73}, "d_band_centre_of_the_bonded_atoms_when_clean_eV": -0.31, "largest_move_of_a_slab_atom_Å": 0.24, "wavenumbers_cm-1": "243i 60 73 102 141 165 168 184 202 212 243 269 351 385 447 495 538 694 780 947 3346", "structure_Å": "Mo1 0.00 0.00 1.94; Cl2 2.41 0.60 2.22; Cl3 1.02 -2.30 2.07; N4 -2.26 -0.30 1.03; H5 -2.69 -0.29 1.96; O6 -0.82 0.19 3.41; O7 0.14 1.83 1.13; Mo(s) -1.26 1.11 -0.17; N(s) 0.32 -0.42 -0.22; Mo(s) 1.83 1.33 -0.18; Mo(s) -1.46 -1.78 -0.21; Mo(s) 1.70 -1.97 -0.37; Mo(s) -4.10 1.06 -0.26"}}, "run_times": ["a search for a fragment's poses with the learned potential PET-MAD (115 atoms): 1,411 s on 16 vCPUs (AMD EPYC).", "a search for a step's saddles with the learned potential PET-MAD (115 atoms): 4,408 s on 16 vCPUs (AMD EPYC).", "rev-vdW-DF2 search for a saddle and its ends in our DFT code, with the learned potential PET-MAD choosing the steps, 2 runs (115 atoms): 727 to 1,305 s each on 16 vCPUs (AMD EPYC).", "rev-vdW-DF2 relaxation of a slab in our DFT code (108 atoms): 56 s on 16 vCPUs (AMD EPYC).", "rev-vdW-DF2 single point on a slab in our DFT code, with a search for lower electronic states, 3 runs (108 to 115 atoms): 31 to 1,487 s each on 16 vCPUs (AMD EPYC, Intel Xeon).", "r²SCAN+rVV10 single point on a slab in our DFT code, with a search for lower electronic states, 2 runs (108 to 115 atoms): 227 to 316 s each on 16 vCPUs (AMD EPYC).", "optB88-vdW single point on a slab in our DFT code, with a search for lower electronic states, 2 runs (108 to 115 atoms): 95 to 110 s each on 16 vCPUs (AMD EPYC, Intel Xeon).", "RPBE single point on a slab in our DFT code, with a search for lower electronic states, 2 runs (108 to 115 atoms): 66 to 122 s each on 16 vCPUs (AMD EPYC, Intel Xeon).", "searches for saddles and their ends with a learned potential, and not DFT (115 atoms): 24 s on one shared H100.", "rev-vdW-DF2 force constants of an adsorbate by finite differences in our DFT code, 2 runs (115 atoms): 423 to 641 s each on 16 vCPUs (AMD EPYC)."]}